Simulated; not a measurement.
{"series": "Responses to fields and strains: Fluorite oxides, in a cell of 32 formula units, as a (101) film at +3% strain", "what_changes": "the host", "about": "These values are gathered from the members' own records, and the series may have further members that aren't given here. A pair of members is compared in the methods that have both. The methods disagree on it if two put it in opposite orders, each by more than any stated margin, and it's otherwise too close to tell if one is within that margin. Signs are counted likewise. A percentage is null where the mean size is within the margin. Agreement between methods doesn't show that they're right.", "quantities": [{"quantity": "the polar phase's static permittivity normal to the film", "methods_and_checks": ["DFT, for one domain at 0 K, from structures that the learned potential PET-MAD proposed. Each functional has its own relaxations. Against measurements, the static permittivity of stress-free cells in r²SCAN+rVV10 had errors of −31 to +145% (8 values) in HfO2 and its alloys and −11 to +27% (6 values) in ZrO2 and its alloys."], "members": [{"member": "Hf0.5Zr0.5O2", "r²SCAN+rVV10": 25.3, "r²SCAN": 29.0, "PBEsol": 26.8, "LDA": 24.2}, {"member": "HfO2", "r²SCAN+rVV10": 21.9, "r²SCAN": 24.2, "PBEsol": 23.3, "LDA": 21.4}, {"member": "ZrO2", "r²SCAN+rVV10": 29.1, "r²SCAN": 34.5, "PBEsol": 30.6, "LDA": 27.1}], "agreement": {"margin": 0.3, "all methods": {"on_each_member's_sign": {"agree": 3, "disagree": 0}, "on_each_pair's_order": {"agree": 3, "disagree": 0}}, "r²SCAN against r²SCAN+rVV10": {"on_each_member's_sign": {"agree": 3, "disagree": 0}, "on_each_pair's_order": {"agree": 3, "disagree": 0}, "mean_difference": 3.8, "mean_absolute_difference_as_percent_of_the_mean_size": 14.9, "mean_absolute_difference_in_changes_between_members_as_percent_of_their_mean_size": 43.1}, "PBEsol against r²SCAN+rVV10": {"on_each_member's_sign": {"agree": 3, "disagree": 0}, "on_each_pair's_order": {"agree": 3, "disagree": 0}, "mean_difference": 1.47, "mean_absolute_difference_as_percent_of_the_mean_size": 5.8, "mean_absolute_difference_in_changes_between_members_as_percent_of_their_mean_size": 1.4}, "LDA against r²SCAN+rVV10": {"on_each_member's_sign": {"agree": 3, "disagree": 0}, "on_each_pair's_order": {"agree": 3, "disagree": 0}, "mean_difference": -1.2, "mean_absolute_difference_as_percent_of_the_mean_size": 4.7, "mean_absolute_difference_in_changes_between_members_as_percent_of_their_mean_size": 20.8}}}, {"quantity": "the polar phase's e33, in C/m²", "methods_and_checks": ["DFT, for one domain at 0 K, from structures that the learned potential PET-MAD proposed. Each functional has its own relaxations. Signs are for an axis along the polarisation, as counted from the fluorite structure. This quantity wasn't checked against measurements in HfO2 or ZrO2."], "members": [{"member": "Hf0.5Zr0.5O2", "r²SCAN+rVV10": -2.29, "r²SCAN": -3.5, "PBEsol": -2.31, "LDA": -1.86}, {"member": "HfO2", "r²SCAN+rVV10": -2.07, "r²SCAN": -3.09, "PBEsol": -2.1, "LDA": -1.69}, {"member": "ZrO2", "r²SCAN+rVV10": -2.49, "r²SCAN": -3.7, "PBEsol": -2.49, "LDA": -2.05}], "agreement": {"margin": 0.015, "all methods": {"on_each_member's_sign": {"agree": 3, "disagree": 0}, "on_each_pair's_order": {"agree": 3, "disagree": 0}}, "r²SCAN against r²SCAN+rVV10": {"on_each_member's_sign": {"agree": 3, "disagree": 0}, "on_each_pair's_order": {"agree": 3, "disagree": 0}, "mean_difference": -1.15, "mean_absolute_difference_as_percent_of_the_mean_size": 50.2, "mean_absolute_difference_in_changes_between_members_as_percent_of_their_mean_size": 45.2}, "PBEsol against r²SCAN+rVV10": {"on_each_member's_sign": {"agree": 3, "disagree": 0}, "on_each_pair's_order": {"agree": 3, "disagree": 0}, "mean_difference": -0.0167, "mean_absolute_difference_as_percent_of_the_mean_size": 0.7, "mean_absolute_difference_in_changes_between_members_as_percent_of_their_mean_size": 7.1}, "LDA against r²SCAN+rVV10": {"on_each_member's_sign": {"agree": 3, "disagree": 0}, "on_each_pair's_order": {"agree": 3, "disagree": 0}, "mean_difference": 0.417, "mean_absolute_difference_as_percent_of_the_mean_size": 18.2, "mean_absolute_difference_in_changes_between_members_as_percent_of_their_mean_size": 14.3}}}, {"quantity": "the polar phase's d33 with its plane clamped, in pm/V", "methods_and_checks": ["DFT, for one domain at 0 K, from structures that the learned potential PET-MAD proposed. Each functional has its own relaxations. Signs are for an axis along the polarisation, as counted from the fluorite structure. This quantity wasn't checked against measurements in HfO2 or ZrO2."], "members": [{"member": "Hf0.5Zr0.5O2", "r²SCAN+rVV10": -2.18, "r²SCAN": -2.74, "PBEsol": -2.07, "LDA": -1.41}, {"member": "HfO2", "r²SCAN+rVV10": -2.37, "r²SCAN": -3.3, "PBEsol": -2.34, "LDA": -1.72}, {"member": "ZrO2", "r²SCAN+rVV10": -2.03, "r²SCAN": -1.74, "PBEsol": -1.81, "LDA": -1.28}], "agreement": {"margin": 0.05, "all methods": {"on_each_member's_sign": {"agree": 3, "disagree": 0}, "on_each_pair's_order": {"agree": 3, "disagree": 0}}, "r²SCAN against r²SCAN+rVV10": {"on_each_member's_sign": {"agree": 3, "disagree": 0}, "on_each_pair's_order": {"agree": 3, "disagree": 0}, "mean_difference": -0.4, "mean_absolute_difference_as_percent_of_the_mean_size": 27.1, "mean_absolute_difference_in_changes_between_members_as_percent_of_their_mean_size": 358.8}, "PBEsol against r²SCAN+rVV10": {"on_each_member's_sign": {"agree": 3, "disagree": 0}, "on_each_pair's_order": {"agree": 3, "disagree": 0}, "mean_difference": 0.12, "mean_absolute_difference_as_percent_of_the_mean_size": 5.5, "mean_absolute_difference_in_changes_between_members_as_percent_of_their_mean_size": 55.9}, "LDA against r²SCAN+rVV10": {"on_each_member's_sign": {"agree": 3, "disagree": 0}, "on_each_pair's_order": {"agree": 3, "disagree": 0}, "mean_difference": 0.723, "mean_absolute_difference_as_percent_of_the_mean_size": 33.0, "mean_absolute_difference_in_changes_between_members_as_percent_of_their_mean_size": 35.3}}}, {"quantity": "the tetragonal phase's static permittivity normal to the film, with its fourfold axis at about 45° to the film's normal", "methods_and_checks": ["DFT, for one domain at 0 K, from structures that the learned potential PET-MAD proposed. Each functional has its own relaxations. Against measurements, the static permittivity of stress-free cells in r²SCAN+rVV10 had errors of −31 to +145% (8 values) in HfO2 and its alloys and −11 to +27% (6 values) in ZrO2 and its alloys."], "members": [{"member": "Hf0.5Zr0.5O2", "note": "In every method the tetragonal cell has distorted with the cell's own period, and only 16 to 47% of the Hf and Zr that could have eight bonds keep them. That can halve its permittivity.", "r²SCAN+rVV10": 24.3, "r²SCAN": 24.1, "PBEsol": 24.7, "LDA": 24.6}, {"member": "HfO2", "note": "In every method the tetragonal cell has distorted with the cell's own period, and only 0 to 25% of the Hf and Zr that could have eight bonds keep them. That can halve its permittivity.", "r²SCAN+rVV10": 23.1, "r²SCAN": 23.4, "PBEsol": 23.9, "LDA": 23.7}, {"member": "ZrO2", "note": "In every method the tetragonal cell has distorted with the cell's own period, and only 0 to 50% of the Hf and Zr that could have eight bonds keep them. That can halve its permittivity.", "r²SCAN+rVV10": 26.2, "r²SCAN": 25.4, "PBEsol": 25.9, "LDA": 25.7}], "agreement": {"margin": 0.3, "all methods": {"on_each_member's_sign": {"agree": 3, "disagree": 0}, "on_each_pair's_order": {"agree": 3, "disagree": 0}}, "r²SCAN against r²SCAN+rVV10": {"on_each_member's_sign": {"agree": 3, "disagree": 0}, "on_each_pair's_order": {"agree": 3, "disagree": 0}, "mean_difference": -0.233, "mean_absolute_difference_as_percent_of_the_mean_size": 1.8, "mean_absolute_difference_in_changes_between_members_as_percent_of_their_mean_size": 35.5}, "PBEsol against r²SCAN+rVV10": {"on_each_member's_sign": {"agree": 3, "disagree": 0}, "on_each_pair's_order": {"agree": 3, "disagree": 0}, "mean_difference": 0.3, "mean_absolute_difference_as_percent_of_the_mean_size": 2.0, "mean_absolute_difference_in_changes_between_members_as_percent_of_their_mean_size": 35.5}, "LDA against r²SCAN+rVV10": {"on_each_member's_sign": {"agree": 3, "disagree": 0}, "on_each_pair's_order": {"agree": 3, "disagree": 0}, "mean_difference": 0.133, "mean_absolute_difference_as_percent_of_the_mean_size": 1.9, "mean_absolute_difference_in_changes_between_members_as_percent_of_their_mean_size": 35.5}}}, {"quantity": "the monoclinic phase's static permittivity normal to the film, with its long axis (when stress-free) at about 45° to the film's normal, its twofold axis in the film's plane and the normal within its obtuse angle", "methods_and_checks": ["DFT, for one domain at 0 K, from structures that the learned potential PET-MAD proposed. Each functional has its own relaxations. Against measurements, the static permittivity of stress-free cells in r²SCAN+rVV10 had errors of −31 to +145% (8 values) in HfO2 and its alloys and −11 to +27% (6 values) in ZrO2 and its alloys."], "members": [{"member": "Hf0.5Zr0.5O2", "r²SCAN+rVV10": 20.2, "r²SCAN": 20.5, "PBEsol": 20.9, "LDA": 19.9}, {"member": "HfO2", "r²SCAN+rVV10": 19.0, "r²SCAN": 19.3, "PBEsol": 19.8, "LDA": 19.0}, {"member": "ZrO2", "r²SCAN+rVV10": 21.5, "r²SCAN": 21.7, "PBEsol": 22.1, "LDA": 20.9}], "agreement": {"margin": 0.2, "all methods": {"on_each_member's_sign": {"agree": 3, "disagree": 0}, "on_each_pair's_order": {"agree": 3, "disagree": 0}}, "r²SCAN against r²SCAN+rVV10": {"on_each_member's_sign": {"agree": 3, "disagree": 0}, "on_each_pair's_order": {"agree": 3, "disagree": 0}, "mean_difference": 0.267, "mean_absolute_difference_as_percent_of_the_mean_size": 1.3, "mean_absolute_difference_in_changes_between_members_as_percent_of_their_mean_size": 4.0}, "PBEsol against r²SCAN+rVV10": {"on_each_member's_sign": {"agree": 3, "disagree": 0}, "on_each_pair's_order": {"agree": 3, "disagree": 0}, "mean_difference": 0.7, "mean_absolute_difference_as_percent_of_the_mean_size": 3.5, "mean_absolute_difference_in_changes_between_members_as_percent_of_their_mean_size": 8.0}, "LDA against r²SCAN+rVV10": {"on_each_member's_sign": {"agree": 3, "disagree": 0}, "on_each_pair's_order": {"agree": 3, "disagree": 0}, "mean_difference": -0.3, "mean_absolute_difference_as_percent_of_the_mean_size": 1.5, "mean_absolute_difference_in_changes_between_members_as_percent_of_their_mean_size": 24.0}}}]}